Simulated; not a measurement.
{"formula": "BiMg2O2(PO4)", "space_group": "Cmcm", "property": "point defect", "of": {"defect": "O vacancy", "site": ["O", "8e", 0.1712, 0, 0]}, "method": {"name": "r²SCAN supercell at one k-point, searched from several starting structures in PBEsol, corrected for its size, and set against HSE06's band edges", "program": "VASP 6.6.1, with our DFT code for the band edges and the permittivity, and pydefect 0.10.1 for the correction", "known_error": "Seven anion vacancies' levels were 0.6 eV from measured ones on average; formation energies were 0.5 eV off for Schottky and Frenkel pairs, nearly all in halides, and a like calculation of neutral oxygen vacancies was 0.8 eV off."}, "notes": ["Charges from +2 to −2 were calculated, in a supercell of 120 atoms whose images lie 10.6 Å apart. There, at one mean-value k-point, away from Γ, VASP relaxed twelve defect structures with PBEsol, and then, with r²SCAN, the best at each charge that the defect held. A relaxation stops, often at its first step in the second functional, once it is predicted to gain under 4 meV more in the first or 8 meV in the second, and that gain is counted. One that runs out of steps may have up to 50 meV left. The size correction (after Kumagai and Oba) uses a static permittivity of 7 to 22 by axis. Of three sites it is on the one that is lowest at a charge of +2, by 2.13 and 2.57 eV in PBEsol. Its other charges were started only there, and on another site its levels may differ.", "The band edges are HSE06's, by our DFT code, 5.1 eV apart. Aligned by the mean electrostatic potential, HSE06's valence-band top lies 0.58 eV below r²SCAN's, and its conduction-band bottom 0.21 eV above r²SCAN's, whose gap is 4.28 eV with the supercell's settings. These values leave out spin–orbit coupling, which narrows the ground state's gap by 0.46 eV. Unless it is said below, a deep level stays put while those edges move, so its depth changes by that edge's shift.", "The remaining notes are on the crystal's structure and ground state.", "With spin–orbit coupling a gap in r²SCAN is usually too narrow, so it needn't be nearer the real one than the gap without."], "caution": "Some of these results are doubtful; see the notes after them.", "values": {"stable_charges": null, "transition_levels": null, "formation_energy_with_fermi_level_at_valence_band_top_eV": null, "formation_energy_with_fermi_level_in_mid_gap_eV": null}, "structure": {"cell": {"a": 7.802, "b": 11.939, "c": 5.285}, "sites": [["Bi", "4c", 0, 0.0969, 0.25], ["Mg", "8g", 0.1954, 0.4037, 0.25], ["P", "4c", 0, 0.698, 0.25], ["O", "8e", 0.1712, 0, 0], ["O", "8f", 0, 0.3764, 0.5079], ["O", "8g", 0.1622, 0.7691, 0.25]], "relaxed_in": "r²SCAN", "starting_structure": "a calculated one from the Materials Project"}, "ground_state": {"method": "r²SCAN", "program": "our DFT code", "energy_above_hull_meV_per_atom": 0, "magnetic_order": "none"}, "notes_on_the_results": {"notes": ["The defect's levels aren't settled, since at a charge of +1 a run didn't finish or didn't settle.", "The study goes on without counting those runs of the defect, so none of the numbers below is settled. As the Fermi level rises through the gap, the defect's charge goes from +2 to 0. (+2/0) lies 2.88 eV above the valence-band top and 2.19 eV below the conduction-band bottom. It takes more than one electron at once (negative U), and there the charge +1 lies 0.27 eV higher.", "At a charge of +2, its 2 nearest Mg (at first 2.04 Å away) move about 0.3 Å outwards, and its 2 nearest Bi (at first 2.21 Å away) move about 0.4 Å outwards. At a charge of 0, its 2 nearest Mg (at first 2.04 Å away) move about 0.25 Å outwards, and its 2 nearest Bi (at first 2.21 Å away) move about 0.15 Å inwards.", "Formation energy, not settled: 1.57 eV with the Fermi level in mid-gap (−3.51 eV at the valence-band top and 2.26 eV at the conduction-band bottom), under the conditions of growth that favour the defect most, with a chemical potential, counted from the element at 0 K, of −2.28 eV for O, in equilibrium with elemental Bi, solid MgO from the Materials Project and solid Mg₃(PO₄)₂ from the Materials Project. Under the conditions that favour it least, it costs 1.18 eV more. Where the energy is below zero, the defect would form until it had moved the Fermi level.", "At a charge of 0 the defect can capture a hole from the valence-band top, which frees 2.61 eV. Its luminescence isn't settled, since its levels aren't, so these numbers are only for information. The atoms then move, by 4.4 amu^½ Å in mass-weighted distance, and give 1.05 eV to phonons, so the emission peaks at 1.56 eV. Of that relaxation, 0.35 eV is the correction for the cell's size, mostly for the ions' polarisation beyond it. The motion and its forces are only those within the cell. By the forces that set off that motion, the phonons' mean energy is 47 meV, and so the Huang–Rhys factor is 22. That makes the band 0.53 eV wide at half its height in the cold, and 0.62 eV at 300 K. The two states' parabolas cross 0.57 eV up, which is the classical barrier to capture without light. Any error in HSE06's gap passes into these energies. This capture is at the level (+1/0), 2.61 eV above the valence-band top and 2.47 eV below the conduction-band bottom. That isn't among the levels above, since the state at a charge of +1 misses being stable by 0.27 eV where it comes nearest. In that state, with one unpaired electron and 71% of the atoms' spin on two Bi and one O, its 2 nearest Mg (at first 2.04 Å away) move about 0.3 Å outwards, and its 2 nearest Bi (at first 2.21 Å away) move by under 0.05 Å on average.", "At a charge of +1 at least one starting structure didn't settle, or rearranged the whole cell, and is left out.", "Another form of this crystal is 1 meV per atom lower, so this one may be unstable to a distortion that this supercell can't hold.", "The remaining notes are on the crystal's structure and ground state.", "Without spin–orbit coupling, a wide gap in r²SCAN of an oxide of Bi is typically within about 10% of the measured edge of absorption."]}, "run_times": {"this_property": ["Our DFT code, r²SCAN single point (20 atoms, 48 k-points): 10 s on 4 vCPUs (AMD EPYC).", "Our DFT code, HSE06 single point with band energies (20 atoms, 36 k-points, bands at 3 k-points): 69 s on 16 vCPUs (AMD EPYC).", "Our DFT code, r²SCAN single point with band energies (20 atoms, 90 k-points, bands at 4 k-points): 14 s on 4 vCPUs (AMD EPYC).", "Our DFT code, r²SCAN DFPT Γ-point phonons, permittivity and Born charges with their ground state (20 atoms, 48 k-points, further k-points of its own for the field's response): 66 s on 16 vCPUs (Intel Xeon).", "pydefect, finite-size charge corrections, 13 runs: 2 to 3 s each on 4 vCPUs, summing to 32 s.", "Its runs, timed or not, include those on the perfect crystal, and any on an element, but not those behind its hull of competing phases."]}}